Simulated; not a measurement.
{"formula": "Ba2NiCuN", "space_group": "P4/mmm", "property": "relaxed structure and formation energy", "method": {"name": "r²SCAN", "program": "dft", "known_error": "On compounds other than oxides and halides in our tests, it missed measured formation enthalpies by 0.06 eV per atom and volumes by 1.6% on average. Its competing phases and elements may have used any of our builds. Put on one zero, their energies agreed within 0.13 meV per atom in nine of ten, but about one magnetic run in fifty ended in another state."}, "notes": ["A learned potential took the relaxation's first steps, and DFT finished it. No distortion of lower symmetry was looked for, except any that an order of spins or orbitals brings, so the crystal may be unstable against one.", "The hull is built from a list of measured and predicted phases of these elements, in the same method. Most of those were relaxed by a learned potential and then loosely by DFT, which in a few left the potential's cell as it was.", "In our tests the cohesive energies of 22 transition metals missed by 0.4 eV per atom on average, and a compound carries its elements' errors in proportion.", "The states at the Fermi level are averaged over about 0.1 eV.", "Our list of phases has no other structure of this formula, so none was compared."], "values": {"formation_energy_eV_per_atom": -0.295, "energy_above_hull_meV_per_atom": 72, "cohesive_energy_eV_per_atom": 3.78, "band_gap_eV": 0.0, "states_at_fermi_level_per_eV_per_atom": 0.45, "unenhanced_sommerfeld_coefficient_mJ_per_K2_per_mol_of_atoms": 1.05, "density_g_per_cm3": 5.9, "volume_Å3_per_atom": 23.13, "magnetic_order": "none", "dimensions_of_bonding": 3, "is_polar": false, "nearest_neighbours_Å": {"Ni–N": 1.78, "Ba–N": 2.85, "Ba–Cu": 3.36}, "neighbours": {"Ba": "2 N at 2.85 Å (180° apart), 4 Ni at 3.36 Å and 4 Cu at 3.36 Å", "Ni": "2 N at 1.78 Å (180° apart) and 8 Ba at 3.36 Å", "Cu": "8 Ba at 3.36 Å", "N": "2 Ni at 1.78 Å (180° apart) and 4 Ba at 2.85 Å [NNi₂Ba₄ octahedron]"}, "shortest_distances_of_other_pairs_Å": {"Ba–Ba": 3.55, "Ni–Ni": 3.55, "Cu–Cu": 3.55}, "lowest_mixture_of_other_formulas": [{"formula": "BaNiN", "space_group": "Pnma", "share_of_atoms": 0.6, "formation_energy_eV_per_atom": -0.586, "structure_is_from": "the Materials Project"}, {"formula": "BaCu", "space_group": "P6_3/mmc", "share_of_atoms": 0.4, "formation_energy_eV_per_atom": -0.039, "structure_is_from": "the Materials Project"}], "energy_above_that_mixture_meV_per_atom": 72}, "structure": {"cell": {"a": 5.708, "c": 3.551}, "sites": [["Ba", "2e", 0, 0.5, 0.5], ["Ni", "1a", 0, 0, 0], ["Cu", "1c", 0.5, 0.5, 0], ["N", "1b", 0, 0, 0.5]], "relaxed_in": "r²SCAN", "before_relaxation": {"source": "a calculated one from the Alexandria database", "space_group": "P4/mmm", "cell": {"a": 5.748, "c": 3.591}, "sites": [["Ba", "2e", 0, 0.5, 0.5], ["Ni", "1a", 0, 0, 0], ["Cu", "1c", 0.5, 0.5, 0], ["N", "1b", 0, 0, 0.5]]}}, "notes_on_the_results": {"notes": ["The formation energy is relative to bcc Ba, ferromagnetic fcc Ni, fcc Cu and N₂ molecules.", "Weak moments appear on a coarse mesh of k-points, but not on the finest."]}, "run_times": {"relaxation_and_ground_state": ["The learned potential PET-OMat, first guess at the structure, which DFT may not use (5 atoms): 10 s on 4 vCPUs (AMD EPYC).", "r²SCAN single point, 16 runs: from 6 s (5 atoms, 252 k-points, light settings) to 37 s (5 atoms, 720 k-points, spin-polarised) on 4 vCPUs (AMD EPYC), summing to 4.7 min.", "r²SCAN single point, 2 runs (10 atoms, 360 k-points, spin-polarised): 26 to 33 s each on 16 vCPUs (AMD EPYC).", "r²SCAN relaxation, 2 runs (5 atoms, 350 k-points, spin-polarised): 23 s (4 steps) and 24 s (5 steps) on 4 vCPUs (AMD EPYC).", "r²SCAN single point with band energies (5 atoms, 384 k-points, bands at 188 k-points): 15 s on 4 vCPUs (AMD EPYC).", "Together these used 39 vCPU-minutes."]}}